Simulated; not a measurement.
{"formula": "Ta6CrRh", "space_group": "I4/mmm", "property": "electric field gradients and quadrupole couplings", "method": {"name": "r²SCAN", "program": "dft", "known_error": "In our tests on 74 crystals, 83 quadrupole couplings of various elements lay typically 10% from the measured ones, and within 25% four times in five, though small ones can be far off."}, "notes": ["The gradients are for atoms at rest. Vzz is the tensor's principal value of largest size. A coupling is the size of eQVzz/h, for the isotope's tabulated quadrupole moment Q (Stone, IAEA, INDC(NDS)-0833, 2021). A site's number counts its element's sites in the structure's order.", "Spin–orbit coupling is left out, which can move the gradients at and beside Ta. In our tests it moved some heavy elements' by next to nothing, and Bi's in Bi₂Se₃ by over half.", "The remaining notes are on the crystal's structure and ground state.", "r²SCAN puts the magnetic metals Cr, Fe and Co too low in energy beside many of their compounds, so one that has been made can seem unstable, most of all where that element is among its competing phases."], "caution": "Some of these results are doubtful; see the notes after them.", "values": {"sites": {"Ta1": {"Vzz_1e21_V_per_m2": 17.9, "asymmetry": 0.0, "isotope": "181Ta", "quadrupole_coupling_size_MHz": 1369, "highest_NQR_line_MHz": 293}, "Ta2": {"Vzz_1e21_V_per_m2": 3.85, "asymmetry": 0.46, "isotope": "181Ta", "quadrupole_coupling_size_MHz": 295, "highest_NQR_line_MHz": 61.8}, "Cr": {"Vzz_1e21_V_per_m2": -6.43, "asymmetry": 0.0, "Vzz_axis": "along c", "isotope": "53Cr", "quadrupole_coupling_size_MHz": 23.3, "highest_NQR_line_MHz": 11.7}, "Rh": {"Vzz_1e21_V_per_m2": 0.88, "asymmetry": 0.0}}}, "structure": {"cell": {"a": 4.51, "c": 13.091}, "sites": [["Ta", "4e", 0, 0, 0.2476], ["Ta", "8g", 0, 0.5, 0.1193], ["Cr", "2a", 0, 0, 0], ["Rh", "2b", 0, 0, 0.5]], "relaxed_in": "r²SCAN", "starting_structure": "a calculated one from the Alexandria database"}, "ground_state": {"method": "r²SCAN", "program": "dft", "energy_above_hull_meV_per_atom": 59, "magnetic_order": "none"}, "notes_on_the_results": {"notes": ["By Löwdin's projections, Cr's d orbitals hold 5.33 electrons, and dxy + dx²−y² − (dxz + dyz)/2 − dz² is −0.06, with z along the axis of Vzz. These counts move charge from anions to cations, so they compare only between sites with like neighbours, and to about 0.03 electron. A positive imbalance makes Vzz more positive, but uneven p orbitals, which aren't counted, often outweigh it.", "At Ta1, Ta2 and Rh, a coarser mesh of k-points may change the gradient by up to a quarter, or by 0.04 × 10²¹ V/m² where it is small."]}, "run_times": {"this_property": ["r²SCAN single point with electric field gradients (8 atoms, 3,087 k-points): 12 s on 16 vCPUs (AMD EPYC).", "r²SCAN single point with electric field gradients (8 atoms, 1,600 k-points): 17 s on 4 vCPUs (AMD EPYC).", "r²SCAN single point (8 atoms, 800 k-points): 19 s on 4 vCPUs (AMD EPYC).", "Together these used 5.6 vCPU-minutes."]}}